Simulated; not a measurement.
{"property": "binding of a point defect to a dislocation", "host": "CdTe", "host_structure": "zinc-blende", "dislocation": "30° Shockley partial", "burgers_vector": "1/6⟨112⟩, 2.68 Å long", "line": "⟨110⟩", "glide_plane": "{111}", "core": "Cd core", "form": "glide set, unreconstructed", "defect": "interstitial Li", "series": ["Interstitials at the 30° Shockley partial (Cd core) in CdTe, by defect", "Interstitial Li at the dislocations of CdTe, by dislocation"], "definition": "The defect's energy in the perfect crystal less that at its best place found at the core, each over the same cell without it, so that a positive value means attraction. The defect is defined by the atoms added and removed, and may take any shape. The main value has the Fermi level at the middle of each method's own gap, and on each side the charge that HSE06 makes stable there, among those found. The cores' own bands keep their filling.", "cell": "A periodic cell of 576 atoms, 18.5 Å long along the line, has two straight dislocations of opposite sign, joined by a ribbon of intrinsic stacking fault. Each lies 22 Å from the nearest other, and the cell was strained to cancel its mean stress, except along the line. The two cores are chemically unlike, and can carry opposite charges, which shifts each one's electrostatic potential. One dislocation takes the defect.", "method": "Plane-wave PAW DFT in our DFT code, at 0 K, with no vibrations or spin–orbit coupling. Every run has a cutoff of 330 eV (the middle of its fade, and below the program's default for many elements), with our DFT code's larger frozen core for Cd and Te, and Gaussian smearing of 0.01 eV. r²SCAN relaxed the structures, at its own lattice. The values in HSE06 and a dielectric-dependent r²SCAN hybrid (13.3% exact exchange, which is 1/ε∞ in r²SCAN) are single points on those. Each supercell's energy follows our DFT code's search for lower electronic states, magnetic ones included. The reference is a perfect supercell of 576 atoms with the same length along the line. Forces are under 0.02 eV/Å, at the k-point (¼, ¼, ¼). Charged cells have Kumagai and Oba's correction, with r²SCAN's static permittivity (a mean of 10.7), and the two cells are aligned by the potential at the atoms farthest from the cores. A charge counts only where our own test finds its carriers bound to the defect, and not spread through the cell or along a core. A carrier that only a hybrid's own relaxation would trap is missed.", "search": "At the core the learned potential PET-MAD made 96 relaxations, from unlike hollows and other places and from random leaps. At each charge of the main search another learned potential relaxed 76 starts. In 112 more in all, the interstitial had changed places with a near atom. DFT relaxed 21 structures: the lowest of those, and at other charges its own lowest, and some for their likeness to the crystal's best. The perfect crystal was searched likewise, with 7 in DFT.", "known_errors": "This kind of calculation missed its small check against measurements. In Si, r²SCAN binds neutral O 44% and neutral B 90% more strongly than measured, and neutral Au 53% more weakly, though measurements average over sites. A weaker check of sites, mostly against images of nitride alloys, passed with 9 of 10: in eight cases in GaN, AlN and diamond (four from one experiment) r²SCAN puts the solute on the observed side of the core, as its size alone would, and in GaN it picks the dislocation that gathers more Al, but not the one that gathers more Mg. Binding energies in other hosts, and the charge levels, are unchecked. In 15 repeats, a cell with 1.8 times the atoms changed r²SCAN's binding by 0.025 eV (3%) on average, and by up to 0.08 eV (20%) for a charged dopant in GaAs. In 5, a longer line changed it by 0.016 eV (1%) on average. In 29 random cases, two searches from different seeds, one twice as wide and neither with exchanges of atoms, gave main values within 0.05 eV in 25. For a vacancy and an interstitial in SiC they differed by 0.6 and 0.7 eV (19 and 66%). In 6 cases the energy at some charge differed by over 0.1 eV, so the other charges and the levels are less sure. On 67 bindings in 14 semiconductors, r²SCAN in VASP differed by 0.024 eV (2%) on average, and at most by 0.18 eV (43%), for Cu in InP. That leaves out five in which VASP ended in another spin state, and those in which it gave no value. In 58 tests of r²SCAN, PBEsol and RPBE on small cells, these settings gave forces within 0.5% of those at 600 eV with the default cores.", "doubts": ["A charged defect's binding here includes the electrostatic potential of a charged line, which depends on the distance to the other core, and in a real crystal on its screening.", "Some of these results are doubtful; see the notes after them."], "charge": {"at_the_core": 1, "in_the_perfect_crystal": 1}, "binding_energy_eV": {"r²SCAN": -0.16, "HSE06": -0.17, "dielectric-dependent r²SCAN hybrid": -0.17}, "agreement": "All find repulsion. They span 0.01 eV, or 6% of their mean size.", "by_charge": {"+3": {"r²SCAN at the core": "leaves holes in a band", "r²SCAN in the perfect crystal": "leaves holes in a band"}, "+1": {"r²SCAN at the core": "4 Te + 6 Cd at 2.81–3.43 Å, 0.0 μB", "r²SCAN in the perfect crystal": "4 Te + 6 Cd at 2.83–3.37 Å, 0.0 μB", "binding_eV": {"r²SCAN": -0.16, "HSE06": -0.17}}, "0": {"r²SCAN at the core": "4 Te + 6 Cd at 2.80–3.49 Å, 1.0 μB", "r²SCAN in the perfect crystal": "leaves electrons in a band"}, "−1": {"r²SCAN at the core": "4 Te + 5 Cd at 2.78–3.44 Å, 0.0 μB", "r²SCAN in the perfect crystal": "leaves electrons in a band"}, "−3": {"r²SCAN at the core": "leaves electrons in a band", "r²SCAN in the perfect crystal": "not calculated"}}, "charge_levels": {"about": "Transitions between the charges that count, in eV above the perfect crystal's valence edge, so with no shallow, hydrogen-like ones. HSE06 has only the charges that r²SCAN makes stable, or nearly so, in or near its gap, at the core or in the crystal. The core's are given only within the window in which the clean core stays neutral, as judged by the clean array's bands and by opening or forming a bond to trap two carriers, with like trials of one.", "r²SCAN": {"crystal's_gap": 1.17, "in_the_perfect_crystal": "none found", "window": [0.36, 1.12], "at_the_core": {"+1/−1": 0.91}, "binding_eV_with_the_Fermi_level_at_the_window's_ends": [-0.16, 0.25]}, "HSE06": {"crystal's_gap": 1.52, "in_the_perfect_crystal": "none found", "window": [0.38, 1.46], "at_the_core": {"+1/−1": 1.23}, "binding_eV_with_the_Fermi_level_at_the_window's_ends": [-0.17, 0.3]}}, "by_place": {"about": "r²SCAN's binding at each unlike place that it relaxed, with the charge +1 there and in the perfect crystal.", "columns": ["x from the core's middle (Å)", "y", "the clean site's volume (% over the crystal's)", "nearest atoms", "binding (eV)"], "rows": [[4.8, -5.9, 0.4, "4 Te + 6 Cd at 2.81–3.43 Å", -0.16], [5.4, 1.6, -0.4, "4 Te + 4 Cd at 2.80–3.47 Å", -0.34], [-2.6, 1.8, -0.6, "4 Te + 5 Cd at 2.79–3.47 Å", -0.34], [5.2, -2.4, 1.3, "4 Te + 4 Cd at 2.87–3.56 Å", -0.39], [-0.6, -2.1, 4.9, "4 Te + 2 Cd at 2.78–3.34 Å", -0.5], [0.6, -0.1, 6.4, "3 Cd + 4 Te at 2.94–3.41 Å", -0.85]]}, "structures_in_r²SCAN": {"about": "Of the main states. Atoms are given in Å from the guest, with z along the line, and at the core y normal to {111}. The crystal's nearest neighbours are 2.84 Å apart. An interstitial's clean site is the six nearest atoms of the clean cell. A Löwdin charge depends on its basis, and suits only a comparison of the two places.", "clean_core": {"period_ang": 4.64, "in_9.27_ang_of_line": {"rings_of_3_4_5_or_7_atoms": {}, "atoms_without_their_four_usual_neighbours": {"Cd bonded to 3 Te": 2}}, "shortest_and_longest_bonds_ang": {"Cd–Te": [2.75, 2.91]}, "least_and_greatest_bond_angle_deg": [93, 125]}, "at_the_core": {"ang_from_the_core's_middle": 7.6, "side": "away from the extra half-plane (stretched)", "clean_site's_Voronoi_volume_percent_over_the_crystal's": 0.4, "electron's_potential_energy_at_the_clean_site_over_the_far_atoms'_eV": -0.16, "nearest_atoms": "4 Te + 6 Cd at 2.81–3.43 Å", "host_atoms_that_moved_over_0.3_bonds": 0, "Lowdin_charge_e": 0.57, "moment_added_to_the_cell_muB": 0.0, "charge_correction_eV": 0.06, "atoms": ["Li 0.00 0.00 0.00", "Te -0.08 -2.81 -0.08", "Te 2.66 0.96 0.08", "Te -1.37 0.98 2.30", "Te -1.35 1.00 -2.32", "Cd 2.69 -1.95 0.00", "Cd 1.40 1.98 -2.30", "Cd -1.47 -1.94 2.30", "Cd -2.80 1.95 -0.01", "Cd 1.37 1.95 2.45", "Cd -1.45 -1.92 -2.45"]}, "in_the_perfect_crystal": {"nearest_atoms": "4 Te + 6 Cd at 2.83–3.37 Å", "host_atoms_that_moved_over_0.3_bonds": 0, "Lowdin_charge_e": 0.57, "moment_added_to_the_cell_muB": 0.0, "charge_correction_eV": 0.06, "atoms": ["Li 0.00 0.00 0.00", "Te 2.67 0.94 0.00", "Te 0.00 -2.83 0.00", "Te -1.33 0.94 -2.31", "Te -1.34 0.94 2.31", "Cd 1.38 1.94 2.38", "Cd -1.38 -1.94 2.38", "Cd -1.37 -1.95 -2.38", "Cd 1.37 1.94 -2.38", "Cd -2.75 1.95 0.00", "Cd 2.75 -1.95 0.00"]}}, "notes_on_the_results": {"doubts": ["The defect is hardly bound or is repelled, so the value is only that of the best place tried, 8 Å from the core's middle, and would tend to zero farther out."]}, "run_times": ["r²SCAN relaxation of the host alone in the dipole's cell, with a search for lower electronic states, in our DFT code (576 atoms): 81 s on one H200.", "a search of a defect's sites and shapes, with the learned potential PET-MAD, 2 runs (576 atoms): 323 to 433 s each on 16 vCPUs (AMD EPYC 9755).", "r²SCAN relaxation of the defect in the dipole's cell, with a search for lower electronic states, in our DFT code, 21 runs (577 atoms): 73 to 430 s each on one H100.", "relaxations with a learned potential, and not DFT, 12 runs (577 atoms): 7 to 22 s each on one shared H100.", "r²SCAN relaxation of the host after the guest has left, in the dipole's cell, with a search for lower electronic states, in our DFT code, 2 runs (576 atoms): 78 to 95 s each on one H100.", "HSE06 single point of the defect in the dipole's cell, with a search for lower electronic states, in our DFT code, 3 runs (577 atoms): 162 to 191 s each on one H100.", "HSE06 single point of the host alone in the dipole's cell, with a search for lower electronic states, in our DFT code (576 atoms): 143 s on one H200.", "r²SCAN relaxation of carriers that the clean core traps, in the dipole's cell, with a search for lower electronic states, in our DFT code, 2 runs (576 atoms): 77 to 381 s each on one H200.", "r²SCAN relaxation of carriers that the clean core traps, in the dipole's cell, with a search for lower electronic states, in our DFT code, 4 runs (576 atoms): 81 to 231 s each on one H100.", "dielectric-dependent r²SCAN hybrid single point of the defect in the dipole's cell, with a search for lower electronic states, in our DFT code, 2 runs (577 atoms): 235 to 248 s each on one H100.", "dielectric-dependent r²SCAN hybrid single point of the host alone in the dipole's cell, with a search for lower electronic states, in our DFT code (576 atoms): 204 s on one H200.", "r²SCAN relaxation of the host alone in the perfect supercell, with a search for lower electronic states, in our DFT code (576 atoms): 61 s on one H100.", "r²SCAN relaxation of the defect in the perfect supercell, with a search for lower electronic states, in our DFT code, 7 runs (577 atoms): 69 to 98 s each on one H100.", "HSE06 single point of the defect in the perfect supercell, with a search for lower electronic states, in our DFT code (577 atoms): 177 s on one H100.", "HSE06 single point of the host alone in the perfect supercell, with a search for lower electronic states, in our DFT code (576 atoms): 135 s on one H200.", "dielectric-dependent r²SCAN hybrid single point of the defect in the perfect supercell, with a search for lower electronic states, in our DFT code (577 atoms): 233 s on one H100.", "dielectric-dependent r²SCAN hybrid single point of the host alone in the perfect supercell, with a search for lower electronic states, in our DFT code (576 atoms): 201 s on one H200."]}